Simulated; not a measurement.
{"formula": "SrGa4S7", "space_group": "Pmn2_1", "property": "lattice thermal conductivity", "of": {"temperature_K": 600}, "method": {"name": "the phonons' Boltzmann equation with three-phonon, four-phonon and isotope scattering, and wave-like tunnelling between branches, on forces from r²SCAN", "program": "The DFT code, phono3py 4.13 and FourPhonon 1.3, with our own scripts for the force constants", "known_error": "In our test of r²SCAN near 300 K on 7 crystals with such strongly damped phonons, it was typically a factor of 1.4 from the measured value, and mostly too low."}, "notes": ["The crystal is taken as perfectly ordered, and any mixing of its elements on one kind of site, as in a solid solution, would usually lower the conductivity, and greatly if their masses differ widely.", "The conductivity is a mean over directions, for the perfect lattice as it is at 0 K, whether or not that survives to this temperature.", "The force constants were fitted to the forces in 70 randomly displaced supercells, with Born charges found by perturbation theory with r²SCAN.", "The strongest bonds set the cubic forces' share, which says little of a loosely held atom.", "The carriers' medians are weighted by the heat that each mode carries, and that of the free path needn't be the product of the other two. These medians follow whichever modes still carry the heat, so more scattering can raise them.", "Branches are counted from the lowest at each wavevector.", "The phonons' mesh has 243 wavevectors, and a listed mode's share of the heat is that of all its equivalent wavevectors together. The modes nearest Γ also stand for the longer waves that the mesh misses, so their shares, and those of the lowest frequencies, depend on the mesh. The four-phonon rates are sampled at random, so the lifetime and share of a mode that is scattered mostly that way can be far off.", "Tunnelling between branches is in the conductivity, and is left out of the shares of the heat and of the medians.", "An element's sites are numbered in the order in which the structure lists them.", "Wavevectors q are in the reciprocal axes of the conventional cell.", "The remaining notes are on the crystal's structure and ground state.", "The gap in r²SCAN is typically 20 to 30% too narrow, by our tests."], "caution": "Some of these results are doubtful; see the notes after them.", "values": {"conductivity_W_per_m_K": 0.62, "conductivity_by_axis_W_per_m_K": {"a": 0.52, "b": 0.73, "c": 0.62}, "isotopically_pure_conductivity_W_per_m_K": 0.62, "conductivity_in_100_nm_grains_W_per_m_K": 0.57, "conductivity_by_axis_within_one_100_nm_grain_W_per_m_K": {"a": 0.49, "b": 0.63, "c": 0.57}, "frequency_below_which_heat_is_carried_in_100_nm_grains_cm-1": {"50%": 32, "90%": 165}, "percent_of_heat_by_the_lowest_three_branches_in_100_nm_grains": 60, "lattice_thermal_diffusivity_mm2_per_s": 0.36, "isochoric_heat_capacity_MJ_per_m3_K": 1.73, "heat_carriers": {"median_free_path_nm": 9.3, "median_speed_km_per_s": 1.7, "median_lifetime_ps": 4.3, "percent_of_heat_capacity_that_carries_half_the_heat": 0.51}, "frequency_below_which_heat_is_carried_cm-1": {"50%": 30, "90%": 140}, "percent_of_heat_by_frequency_cm-1": {"0 to 50": 71, "50 to 100": 14, "100 to 150": 5, "150 to 200": 1, "200 to 250": 1, "250 to 300": 2, "300 to 350": 2, "over 350": 3}, "percent_of_heat_by_branch": {"1": 20, "2": 26, "3": 19, "4": 3, "5": 4, "6": 1, "7 to 72": 26}, "modes_that_carry_the_most_heat": [{"branch": 3, "at": "q = (0, 1/9, 0)", "equivalent_wavevectors": 2, "frequency_cm-1": 24, "speed_km_per_s": 3.9, "lifetime_ps": 16, "percent_of_heat": 6.2}, {"branch": 3, "at": "q = (0, 1/9, 1/9)", "equivalent_wavevectors": 4, "frequency_cm-1": 30, "speed_km_per_s": 3.3, "lifetime_ps": 8.2, "percent_of_heat": 4.4}, {"branch": 2, "at": "q = (1/3, 1/9, 1/9)", "equivalent_wavevectors": 8, "frequency_cm-1": 24, "speed_km_per_s": 2.1, "lifetime_ps": 9.2, "percent_of_heat": 4.1}, {"branch": 3, "at": "q = (0, 0, 1/9)", "equivalent_wavevectors": 2, "frequency_cm-1": 23, "speed_km_per_s": 3.4, "lifetime_ps": 9.8, "percent_of_heat": 3.2}, {"branch": 2, "at": "q = (0, 1/9, 0)", "equivalent_wavevectors": 2, "frequency_cm-1": 12, "speed_km_per_s": 2.1, "lifetime_ps": 27, "percent_of_heat": 3.1}, {"branch": 2, "at": "q = (1/3, 1/9, 0)", "equivalent_wavevectors": 4, "frequency_cm-1": 21, "speed_km_per_s": 2.0, "lifetime_ps": 13, "percent_of_heat": 3.1}, {"branch": 2, "at": "q = (0, 0, 1/9)", "equivalent_wavevectors": 2, "frequency_cm-1": 13, "speed_km_per_s": 1.9, "lifetime_ps": 28, "percent_of_heat": 2.9}, {"branch": 1, "at": "q = (1/3, 0, 0)", "equivalent_wavevectors": 2, "frequency_cm-1": 11, "speed_km_per_s": 1.8, "lifetime_ps": 24, "percent_of_heat": 2.9}], "heat_capacity_weighted_anharmonic_linewidth_percent_of_frequency": 6.5, "cubic_forces_at_classical_thermal_displacements_percent_of_harmonic": 25, "four_phonon_percent_of_heat_carrying_phonons_scattering": 24, "tunnelling_percent_of_conductivity": 41}, "structure": {"cell": {"a": 14.914, "b": 6.259, "c": 5.973}, "sites": [["Sr", "2a", 0, 0.1143, 0], ["Ga", "4b", 0.1202, 0.6623, 0.3184], ["Ga", "4b", 0.2485, 0.179, 0.3318], ["S", "2a", 0, 0.8493, 0.4411], ["S", "4b", 0.1141, 0.3153, 0.4182], ["S", "4b", 0.1168, 0.7036, 0.9401], ["S", "4b", 0.2484, 0.1774, 0.941]], "relaxed_in": "r²SCAN", "starting_structure": "a calculated one from the Alexandria database"}, "ground_state": {"method": "r²SCAN", "program": "dft", "energy_above_hull_meV_per_atom": 37, "magnetic_order": "none"}, "notes_on_the_results": {"notes": ["The conductivity would be 21% higher without four-phonon scattering, and unchanged in the relaxation-time approximation.", "Our own correction for the longest sound waves, which phono3py's mesh samples poorly, gives 10% of the conductivity.", "The grains' walls are taken to scatter every phonon. The conductivity in grains includes 0.25 W/(m K) of tunnelling, which was calculated again with the walls' scattering added to the modes' widths. The values by axis within one grain include tunnelling.", "Tunnelling isn't calculated again for the mean values without four-phonon scattering and with one isotope of each element, but is held at 0.25 W/(m K).", "By the fitted force constants, the lowest optical mode at Γ is 35 cm⁻¹, moving the atoms mostly along c, with 54% of its kinetic energy on Ga (33% on Ga2 and 21% on Ga1) and 38% on S (14% on S2 and 13% on S4); and the lowest mode of the waves that double the cell, at q = (1/2, 0, 0), is 17 cm⁻¹, with 43% of its kinetic energy on Ga (23% on Ga2 and 19% on Ga1), 37% on S (11% on S3 and 11% on S2) and 20% on Sr. Under 40 cm⁻¹ the fit can be off by tens of cm⁻¹, and can hide a weak instability. A mode can be low because its atoms are heavy, so these shares needn't show which atom is held most loosely.", "At 600 K its phonons are strongly damped. Heat then also shifts their frequencies, which is left out, and can change the value by a third or more.", "A separate calculation of its harmonic spectrum, by frozen waves, found no imaginary mode at its own wavevectors."]}, "run_times": {"this_property": ["Drawing of randomly displaced supercells: 3 s on 4 vCPUs (AMD EPYC).", "r²SCAN single point, 74 runs: from 7 s (72 atoms, 3 k-points) to 68 s (120 atoms, 4 k-points) on 16 vCPUs, summing to 25 min.", "r²SCAN DFPT permittivity and Born charges with their ground state (24 atoms, 18 k-points, further k-points of its own for the field's response): 53 s on 16 vCPUs (Intel Xeon).", "phono3py and FourPhonon, phonon Boltzmann transport with three-phonon scattering and randomly sampled four-phonon processes, after a fit of force constants to given forces (24 atoms, 243 three-phonon q-points): 6.9 min on 16 vCPUs (AMD EPYC).", "Together these used 8.9 vCPU-hours."]}}